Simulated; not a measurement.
{"formula": "Mg3AgZn", "space_group": "Pmmn", "property": "optical response and colour of a metal", "method": {"name": "r²SCAN", "program": "dft", "known_error": "In our tests on 21 metals, its reflectance near 633 nm missed the measured one by 4 percentage points in the median, but by 19 to 28 in copper, TiN and AuAl₂, and in an earlier test by 38 in VN."}, "notes": ["The spectrum is that of independent particles, without local fields or spin–orbit coupling. The free electrons' damping isn't calculated, but taken as 0.1 eV. The transitions between bands are smeared by 0.1 eV, and their lifetimes, which would smooth peaks and dips, are left out.", "A reflectance is a flat surface's at normal incidence, and the colour is that of its mirror reflection in daylight. They and ε are means over polarisations. The film is free-standing and has that mean ε, and the sunlight is AM1.5G. The sphere is far smaller than the wavelength, and a value for a range is a mean over photon energy.", "r²SCAN puts the filled d bands of Ag too high, so any transitions from them begin too low, in a true metal by some tenths of an eV.", "The lowest plasmon is taken as the first energy at which ε₁ rises through zero with an ε₂ under 2, or under 5 if that zero is sharp. The strongest peak of energy loss can lie far higher. Over 8 eV ε₁ often grazes zero, so the plasmon can be many eV wide, and another zero could have counted. Its energy hasn't been tested against measurement."], "values": {"unscreened_plasma_energy_of_free_electrons_eV": 6.89, "least_unscreened_plasma_energy_over_polarisations_eV": 6.28, "polarisation_of_plasmon_and_onset": "along a", "lowest_plasmon_eV": 10.52, "interband_onset_eV": null, "reflectance_percent": {"450 nm": 80, "550 nm": 81, "633 nm": 79, "650 nm": 79}, "permittivity_at_633_nm": {"ε1": -25, "ε2": 19}, "interband_ε2": {"0.5 eV": 59, "0.75 eV": 48, "1 eV": 34, "1.25 eV": 30, "1.5 eV": 43, "2 eV": 18, "3 eV": 6.0, "5 eV": 1.3}, "plasmonic_quality_−ε1/ε2_at_633_nm": 1.3, "colour_CIELAB": {"L*": 92, "a*": -2, "b*": 0, "C*": 2}, "sunlight_absorbed_by_an_opaque_piece_percent": 20, "daylight_through_a_10_nm_film_percent": 19, "width_of_hyperbolic_range_eV": 0.0, "absorption_of_a_small_sphere_in_water_um2_per_um3": {"400 to 700 nm": 9.4, "700 to 1350 nm": 2.7}, "mean_interband_ε2_from_800_to_2500_nm": 41}, "structure": {"origin_choice": 2, "cell": {"a": 4.485, "b": 7.855, "c": 5.55}, "sites": [["Mg", "2a", 0.25, 0.25, 0.2469], ["Mg", "4e", 0.25, 0.0573, 0.7523], ["Ag", "2b", 0.25, 0.75, 0.4833], ["Zn", "2b", 0.25, 0.75, 0.0215]], "relaxed_in": "r²SCAN", "starting_structure": "a calculated one from the Alexandria database"}, "ground_state": {"method": "r²SCAN", "program": "dft", "energy_above_hull_meV_per_atom": 55, "magnetic_order": "none"}, "notes_on_the_results": {"notes": ["The free electrons' plasma energy is 6.89 eV (7.7 along a, 6.3 along b and 6.6 along c). The plasmon is given for light polarised along a, where the crystal conducts best. With the transitions between bands, the lowest plasmon lies at 10.52 eV, where that polarisation's ε₁ rises through zero and ε₂, with the free electrons' part, is 0.64.", "Up to 8 eV, the mean ε₂ of the transitions between bands has a local peak of 43 at 1.5 eV. For light polarised along a, the ε₂ of the transitions between bands is already over 1 at 0.3 eV, the lowest energy that is looked at, so no onset is given. A clear window, in which it stays under 1 just above the plasmon, is looked for only where the plasmon lies under 5 eV.", "At 633 nm, by axis, ε is −14 + 19i along a, −30 + 22i along b and −31 + 18i along c. Depending on the polarisation, it reflects 70% along a, 82% along b and 85% along c, a contrast of 15 points.", "The absorption of a small sphere of it in water has no strong, clear peak between 0.5 and 5 eV, but rises to 386 μm² per μm³ by 5 eV. The sphere's plasmon needs ε₁ near −3.5 and a small ε₂."]}, "run_times": {"this_property": ["r²SCAN single point with independent-particle optics (10 atoms, 320 k-points, 160-point k-mesh for the optics, 121 bands, k·p interpolation between the k-points): 2.4 min on 4 vCPUs (Intel Xeon)."]}}